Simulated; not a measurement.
{"formula": "K3Bi2V3O12", "space_group": "C2/c", "property": "band gap", "method": {"name": "HSE06, without phonons or spin–orbit coupling, but for the values that name the coupling", "program": "dft"}, "notes": ["HSE06's band edges were sought on its k-mesh, at points where the ground state's bands lie at or near their edges, and where its own levels pointed to a narrower gap. So a place that symmetry doesn't fix is usually taken from those bands, and is only rough.", "The change that spin–orbit coupling makes to the gap is from HSE06 made self-consistent with it.", "HSE06's band edges weren't searched for again with the coupling, so its gap with that may really be narrower.", "Coordinates of k are in the reciprocal axes of the conventional cell."], "caution": "The crystal's structure or ground state is in some doubt; see the notes after the results.", "structure": {"cell": {"a": 13.949, "b": 13.833, "c": 7.123, "beta": 113.09}, "sites": [["K", "4a", 0, 0, 0], ["K", "4e", 0, 0.2258, 0.25], ["K", "4e", 0, 0.4837, 0.25], ["Bi", "8f", 0.2345, 0.3544, 0.154], ["V", "4e", 0, 0.7441, 0.25], ["V", "8f", 0.241, 0.3891, 0.6372], ["O", "8f", 0.0709, 0.3313, 0.9531], ["O", "8f", 0.0746, 0.184, 0.6712], ["O", "8f", 0.1473, 0.0635, 0.3554], ["O", "8f", 0.1652, 0.4804, 0.6581], ["O", "8f", 0.1761, 0.3348, 0.4015], ["O", "8f", 0.2346, 0.1918, 0.156]], "relaxed_in": "r²SCAN", "starting_structure": "a measured one from the Crystallography Open Database"}, "values": {"band_gap_eV": 4.15, "gap_type": "indirect, but nearly direct", "valence_top_at": "near k = (0.35, 0.03, 0.42)", "conduction_bottom_at": "near k = (0.04, 0, 0.41)", "least_direct_gap_eV": 4.17, "least_direct_gap_at": "near k = (0.28, 0, 0.44)", "band_gap_with_spin_orbit_eV": 3.81, "gap_type_with_spin_orbit": "direct, or nearly so", "least_direct_gap_with_spin_orbit_eV": 3.81}, "ground_state": {"method": "r²SCAN", "program": "dft", "energy_above_hull_meV_per_atom": 0, "band_gap_eV": 3.23, "band_gap_with_spin_orbit_eV": 2.98, "magnetic_order": "none"}, "notes_on_the_results": {"notes": ["At their nearest, the two edges' k-points lie 0.16 Å⁻¹ apart.", "The remaining notes are on the crystal's structure and ground state.", "The ground state's band edges weren't searched for again with spin–orbit coupling, so its gap with that may be too wide."], "on_the_method": {"known_error": "In our tests on 35 oxides of early transition metals to which it gave over 4 eV, HSE06's gap was always wider than the measured one, mostly an edge of absorption, by 1.0 eV on average."}}, "run_times": {"this_property": ["HSE06 single point with band energies, 2 runs (40 atoms, 12 k-points): 63 s (bands at 3 k-points) and 86 s (bands at 6 k-points) on 16 vCPUs (AMD EPYC).", "HSE06+SOC single point with band energies (40 atoms, 12 k-points, bands at 3 k-points): 3.9 min on 32 vCPUs (AMD EPYC).", "Together these used 2.7 vCPU-hours."]}}